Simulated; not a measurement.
{"material": "amorphous SiO₂/largely crystalline HfO₂ with an oxide layer of 50% Bi and 50% La", "family": "dipole layers between amorphous silica and largely crystalline hafnia", "design": {"dopant": "La", "codopant": "Bi", "share": 50}, "added_cations_1e14_per_cm2": {"Bi": 3.63, "La": 3.63}, "method": "Learned potentials made this structure. NEP89 quenched the two films, and PET-MAD relaxed them, and then, with every mass set to 25 u, melted the middle of the stack at 5000 K, held it at 3200 K for 4.5 ps, cooled it to 1400 K in 9 ps and then to 100 K, and relaxed it. r²SCAN at 500 eV (PAW, Γ point, dipole correction) then relaxed it for up to 12 steps, towards 0.12 eV/Å. Atoms tagged 0 stayed where the potentials put them, and those tagged 2 moved as one body. The undoped stacks' and crystalline oxides' values were calculated beforehand in the DFT code, with the same PAW files. A threshold shift is the vacuum step of a blank, which is the same stack with a layer of HfO₂, less this stack's.", "check_against_measurements": "This method missed its check: for six elements, differences between mean shifts were 0.32 V off, where 0.25 was allowed and predicting no change gives 0.44. That supports a large change's direction, and not its size. The other quantities are unchecked. No measured shift was compared for Bi.", "limits": "There is no silicon channel, gate metal or fixed charge, and the layer was put at the interface by hand. The potentials have no explicit long-range electrostatics. PET-MAD's energies favour large dipoles more than r²SCAN's do, so it probably exaggerates differences between layers. The slab's free faces can set its gap. The melt's height is fixed by an assumed volume for each oxide, which the added thickness mostly repeats.", "note": "This is one small glass. Its step scatters from glass to glass by 0.6 to 1.2 V, depending on the layer, so only the mean of many is a prediction. A state's shares are as the DFT code divides it among the atoms, and another division would give other shares.", "zero_of_the_shifts": "The blank only adds HfO₂ to HfO₂, which should shift nothing, yet its vacuum step lies 0.26 ± 0.05 V from that of the stack with no layer, for an unknown cause. So the zero of these shifts is unsure by about that much, and those from the blank were mostly more negative than the measured ones.", "threshold_shift_of_all_cells_V": {"mean": -0.727, "standard_error": 0.077, "cells": 128, "mean_from_the_stack_with_no_layer": -0.463}, "r2SCAN": {"vacuum_step_hafnia_less_silica_eV": 0.542, "slab_gap_eV": 2.21, "highest_filled_state_shares": {"O": 0.93, "Si": 0.0, "Hf": 0.07, "Bi": 0.0, "La": 0.0}, "lowest_empty_state_shares": {"O": 0.41, "Si": 0.03, "Hf": 0.0, "Bi": 0.55, "La": 0.0}, "threshold_shift_V": -2.397, "largest_force_left_eV_per_angstrom": 1.356, "dopants": {"Bi": {"effective_coordination_number": 3.29, "oxygen_bond_angstrom": 2.141, "share_of_its_oxygens_on_Si": 0.67, "share_of_its_oxygens_on_Hf": 0.33}, "La": {"effective_coordination_number": 4.82, "oxygen_bond_angstrom": 2.387, "share_of_its_oxygens_on_Si": 0.53, "share_of_its_oxygens_on_Hf": 0.74}}, "Si_O_Si_bridges": 38, "oxygens_on_one_Si": 20, "O_O_bonds": 0}, "structure_from_the_learned_potentials": {"cell_angstrom": [10.5, 10.5, 30.0], "elements": "O O O O O O O O O O Si O O Si O Si O Si Si Si O O Si O Si Si O O O O O O O O O Si Si Si Si O O O O Si Si Si Si O O O O O O Si O Si Si Si O Si Si O O O Si O O O O O O O Hf O O Hf O O O Hf Hf O Hf O Hf Hf Hf Hf O Hf O O Hf O O O Hf Hf Hf O O O O O O O O O O O O Hf Hf O Hf Hf O O O Hf O O Hf O O O O O Hf O O O O O O Hf O O Hf O O O O Hf O O Bi La O O La O La O O Bi O Bi O O Bi O La O", "tags": "00000010100110011001011100111000000101111111001101010010101110101011111111121122221111221121212211222221111222121122121111112121212212212211222211111111111111111111", "positions_angstrom": [[5.554, 1.892, 6.42], [6.562, 4.452, 5.912], [10.26, 9.547, 7.857], [0.335, 1.472, 8.976], [4.855, 10.169, 7.784], [3.696, 0.195, 5.444], [7.265, 6.366, 13.095], [0.95, 10.071, 5.531], [8.609, 10.439, 12.826], [6.982, 8.707, 7.885], [5.445, 3.518, 6.714], [5.182, 2.58, 16.431], [5.351, 8.599, 12.862], [2.313, 3.588, 6.348], [0.058, 5.784, 8.123], [3.567, 7.146, 9.8], [7.484, 10.379, 15.745], [0.138, 5.9, 6.508], [1.889, 1.726, 8.58], [6.387, 3.063, 15.377], [4.656, 7.613, 8.69], [2.186, 7.081, 8.942], [6.932, 9.926, 17.222], [7.65, 3.322, 9.606], [2.177, 0.62, 5.904], [10.296, 10.442, 9.186], [1.232, 0.888, 12.454], [3.581, 0.04, 11.687], [9.266, 2.04, 11.408], [8.821, 9.131, 5.827], [3.919, 3.954, 6.256], [5.776, 3.847, 8.304], [0.394, 7.495, 6.159], [2.238, 0.575, 7.512], [6.264, 9.827, 5.644], [3.909, 8.975, 12.362], [7.304, 8.705, 6.272], [3.618, 5.141, 11.96], [0.92, 6.215, 9.409], [0.153, 5.279, 12.967], [8.916, 10.35, 10.026], [7.474, 3.827, 12.243], [2.89, 8.874, 13.617], [0.086, 5.364, 11.399], [7.601, 5.665, 6.354], [6.919, 4.729, 9.108], [0.875, 0.737, 14.07], [3.369, 8.171, 11.025], [7.612, 5.646, 7.977], [3.86, 5.69, 10.437], [9.173, 5.46, 5.908], [3.025, 6.223, 13.023], [2.057, 3.175, 7.895], [10.387, 9.056, 6.315], [1.046, 9.966, 10.253], [5.102, 0.3, 6.3], [6.727, 5.282, 12.085], [5.566, 8.991, 8.65], [0.035, 6.882, 10.65], [2.023, 0.445, 11.136], [8.435, 3.354, 11.02], [7.103, 7.134, 5.817], [6.635, 5.582, 10.447], [1.957, 2.213, 5.482], [8.436, 0.612, 11.394], [1.336, 4.87, 5.998], [5.729, 9.628, 10.098], [9.356, 4.615, 10.743], [1.332, 4.937, 10.383], [6.915, 1.162, 11.365], [2.612, 1.549, 10.027], [0.414, 9.772, 14.539], [1.249, 3.025, 18.827], [3.918, 5.959, 16.25], [8.252, 6.956, 21.003], [1.38, 7.278, 23.024], [4.859, 7.046, 20.923], [6.407, 6.545, 18.772], [8.38, 5.913, 24.5], [10.131, 4.613, 24.128], [4.883, 2.029, 23.027], [4.883, 5.91, 24.496], [8.09, 1.105, 14.402], [8.418, 1.776, 20.91], [10.202, 0.496, 20.348], [5.07, 8.06, 19.061], [6.629, 9.862, 24.126], [6.633, 4.617, 24.127], [1.492, 9.963, 20.616], [8.426, 8.26, 19.442], [6.629, 8.39, 22.734], [2.894, 4.46, 18.279], [1.38, 2.027, 23.028], [1.144, 4.57, 20.181], [1.379, 8.718, 24.549], [8.378, 0.66, 24.503], [9.8, 5.532, 20.402], [3.088, 0.766, 20.414], [10.128, 9.864, 24.127], [3.131, 3.139, 22.742], [10.131, 3.14, 22.74], [8.377, 8.719, 24.546], [4.884, 3.47, 24.553], [3.332, 6.987, 18.897], [3.654, 9.614, 19.3], [8.007, 2.838, 15.667], [4.982, 1.438, 20.819], [4.877, 0.66, 24.499], [10.131, 8.389, 22.737], [3.13, 8.391, 22.737], [4.79, 4.527, 20.216], [8.38, 7.278, 23.021], [3.027, 5.632, 20.356], [1.49, 7.107, 20.818], [4.88, 7.278, 23.022], [3.132, 4.613, 24.129], [1.134, 7.125, 17.772], [1.381, 5.909, 24.497], [10.252, 9.192, 18.995], [6.886, 0.607, 20.388], [5.165, 5.054, 12.563], [8.574, 9.84, 20.695], [1.949, 5.652, 16.783], [8.179, 4.448, 20.261], [8.381, 3.47, 24.553], [0.462, 4.209, 17.278], [10.128, 5.861, 22.541], [10.357, 1.652, 18.732], [8.381, 2.027, 23.028], [7.993, 8.724, 17.505], [1.38, 3.467, 24.556], [3.123, 0.612, 22.542], [6.299, 1.992, 14.128], [3.13, 5.862, 22.542], [10.126, 0.611, 22.543], [1.766, 8.482, 19.217], [4.88, 8.718, 24.55], [6.628, 0.612, 22.542], [6.514, 5.5, 20.516], [9.461, 6.615, 18.853], [1.377, 0.659, 24.501], [6.632, 5.862, 22.539], [6.633, 3.14, 22.739], [3.129, 9.865, 24.127], [1.426, 1.977, 20.856], [6.444, 9.118, 19.933], [3.352, 3.092, 14.243], [10.031, 4.153, 15.11], [2.237, 1.279, 14.834], [1.872, 4.192, 15.13], [10.353, 8.656, 16.583], [2.833, 1.728, 18.602], [3.559, 0.32, 16.903], [6.122, 4.652, 15.273], [5.443, 9.189, 17.147], [1.204, 7.527, 13.367], [6.905, 0.632, 18.299], [5.214, 1.121, 10.299], [0.801, 6.745, 15.284], [1.848, 9.59, 17.336], [4.974, 4.584, 17.585], [3.025, 3.65, 12.166], [5.363, 6.827, 14.386], [10.126, 1.781, 14.41]]}, "structure_after_r2SCAN": {"cell_angstrom": [10.5, 10.5, 30.0], "elements": "O O O O O O O O O O Si O O Si O Si O Si Si Si O O Si O Si Si O O O O O O O O O Si Si Si Si O O O O Si Si Si Si O O O O O O Si O Si Si Si O Si Si O O O Si O O O O O O O Hf O O Hf O O O Hf Hf O Hf O Hf Hf Hf Hf O Hf O O Hf O O O Hf Hf Hf O O O O O O O O O O O O Hf Hf O Hf Hf O O O Hf O O Hf O O O O O Hf O O O O O O Hf O O Hf O O O O Hf O O Bi La O O La O La O O Bi O Bi O O Bi O La O", "tags": "00000010100110011001011100111000000101111111001101010010101110101011111111121122221111221121212211222221111222121122121111112121212212212211222211111111111111111111", "positions_angstrom": [[5.554, 1.892, 6.42], [6.562, 4.452, 5.912], [10.26, 9.547, 7.857], [0.335, 1.472, 8.976], [4.855, 10.169, 7.784], [3.696, 0.195, 5.444], [7.542, 6.484, 12.744], [0.95, 10.071, 5.531], [9.011, 10.48, 12.904], [6.982, 8.707, 7.885], [5.445, 3.518, 6.714], [6.226, 2.973, 16.428], [5.257, 8.676, 13.164], [2.313, 3.588, 6.348], [0.058, 5.784, 8.123], [3.625, 7.064, 9.821], [8.124, 10.573, 15.752], [0.138, 5.9, 6.508], [1.889, 1.726, 8.58], [7.514, 3.359, 15.427], [4.656, 7.613, 8.69], [2.204, 6.92, 9.037], [8.052, 10.106, 17.304], [7.739, 3.401, 9.615], [2.177, 0.62, 5.904], [10.296, 10.442, 9.186], [1.422, 0.991, 12.355], [3.683, -0.014, 11.622], [9.172, 2.14, 11.503], [8.821, 9.131, 5.827], [3.919, 3.954, 6.256], [5.776, 3.847, 8.304], [0.394, 7.495, 6.159], [2.238, 0.575, 7.512], [6.264, 9.827, 5.644], [3.902, 8.941, 12.407], [7.304, 8.705, 6.272], [3.689, 5.257, 12.029], [0.91, 6.07, 9.474], [0.256, 5.275, 13.105], [8.973, 10.401, 10.116], [7.003, 3.841, 12.059], [2.65, 8.97, 13.388], [0.072, 5.295, 11.534], [7.601, 5.665, 6.354], [6.919, 4.729, 9.108], [1.448, 1.172, 13.983], [3.608, 8.12, 11.022], [7.612, 5.646, 7.977], [3.892, 5.588, 10.437], [9.173, 5.46, 5.908], [2.712, 6.281, 12.741], [2.057, 3.175, 7.895], [10.387, 9.056, 6.315], [1.111, 9.955, 10.199], [5.102, 0.3, 6.3], [6.655, 5.435, 11.961], [5.566, 8.991, 8.65], [0.111, 6.788, 10.746], [2.135, 0.404, 11.068], [8.266, 3.4, 11.146], [7.103, 7.134, 5.817], [6.536, 5.686, 10.339], [1.957, 2.213, 5.482], [8.529, 0.618, 11.54], [1.336, 4.87, 5.998], [5.825, 9.609, 10.083], [9.157, 4.706, 11.177], [1.142, 4.709, 10.402], [6.95, 0.944, 11.603], [2.694, 1.524, 9.97], [0.702, 10.535, 14.824], [2.576, 3.241, 18.978], [4.924, 6.078, 16.062], [9.63, 7.198, 21.1], [2.728, 7.505, 23.124], [6.189, 7.235, 21.049], [7.91, 6.91, 18.956], [9.727, 6.14, 24.6], [11.478, 4.84, 24.228], [6.23, 2.256, 23.127], [6.23, 6.137, 24.596], [9.083, 1.218, 14.499], [9.735, 1.983, 20.986], [11.518, 0.701, 20.435], [6.388, 8.259, 19.242], [7.976, 10.089, 24.226], [7.98, 4.844, 24.227], [2.816, 10.182, 20.671], [9.718, 8.452, 19.493], [7.976, 8.616, 22.834], [4.08, 4.644, 18.158], [2.727, 2.254, 23.128], [2.536, 4.812, 20.31], [2.726, 8.945, 24.649], [9.726, 0.887, 24.603], [11.19, 5.804, 20.491], [4.408, 0.976, 20.538], [11.476, 10.091, 24.227], [4.479, 3.366, 22.842], [11.478, 3.366, 22.84], [9.725, 8.946, 24.646], [6.231, 3.696, 24.653], [4.663, 7.174, 18.992], [4.98, 9.828, 19.416], [8.994, 2.88, 16.0], [6.301, 1.683, 20.946], [6.224, 0.887, 24.598], [11.478, 8.616, 22.837], [4.478, 8.618, 22.836], [6.134, 4.812, 20.177], [9.727, 7.504, 23.121], [4.379, 5.874, 20.508], [2.831, 7.347, 20.897], [6.227, 7.505, 23.122], [4.479, 4.84, 24.229], [2.54, 7.445, 17.669], [2.728, 6.136, 24.597], [11.593, 9.41, 19.042], [8.177, 0.827, 20.49], [5.187, 5.595, 12.718], [9.886, 10.054, 20.704], [2.978, 5.785, 16.755], [9.569, 4.711, 20.328], [9.729, 3.697, 24.653], [1.6, 4.427, 17.526], [11.475, 6.088, 22.641], [11.705, 1.853, 18.821], [9.728, 2.254, 23.128], [9.332, 9.144, 17.556], [2.727, 3.694, 24.656], [4.47, 0.838, 22.642], [7.436, 2.376, 14.128], [4.478, 6.089, 22.642], [11.473, 0.838, 22.643], [3.085, 8.694, 19.256], [6.227, 8.945, 24.65], [7.975, 0.839, 22.642], [7.905, 5.73, 20.606], [10.87, 6.887, 18.939], [2.725, 0.886, 24.601], [7.979, 6.089, 22.639], [7.98, 3.367, 22.839], [4.476, 10.092, 24.227], [2.759, 2.208, 20.958], [7.733, 9.362, 20.085], [4.142, 3.206, 14.252], [10.81, 4.362, 15.496], [2.925, 1.476, 14.554], [2.743, 4.384, 15.141], [11.682, 9.03, 16.665], [4.192, 1.976, 18.746], [5.018, 0.566, 17.137], [7.497, 4.99, 15.34], [6.67, 9.165, 17.32], [1.121, 7.449, 13.437], [7.876, 0.825, 18.361], [5.329, 1.075, 10.42], [1.384, 6.788, 15.432], [3.226, 9.916, 17.389], [6.101, 4.906, 17.548], [3.47, 3.682, 12.3], [6.356, 7.175, 14.53], [10.874, 2.358, 14.219]]}, "run_times": ["melt and quench of 2 cells with the learned potential PET-MAD, 64 runs (164 atoms): 2,328 to 7,603 s each on 4 vCPUs (AMD EPYC, Intel Xeon).", "r²SCAN relaxation, 128 runs (164 atoms): 131 to 1,027 s each on 16 vCPUs (AMD EPYC, Intel Xeon).", "HSE06 single point, 4 runs (164 atoms): 417 to 1,067 s each on 16 vCPUs (AMD EPYC, Intel Xeon)."]}